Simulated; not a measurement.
{"what": "The passage of one H atom through monolayer h-BN with no defect.", "series": ["Non-metal atoms through monolayer h-BN with no defect (the atom changes)", "H atoms through openings in monolayer h-BN (the opening changes)", "H atoms through sheets with no defect (the sheet changes)"], "method": "Plane-wave PAW DFT in VASP 6.6.1, with Gaussian smearing of 0.01 eV, and a correction of the energy for the cell's dipole. Structures, and every value that names no other method, are from r²SCAN+rVV10 on Γ alone, at its own lattice constant. Structures, paths and vibrations are on quicker settings (450 eV, coarser grids and softer datasets), and the values under energies are single points at 500 eV. At each minimum and top the next lower total moment was tried too. So was the next higher, if the free guest and the empty sheet have that much, if moments were opposed, or if the gap for turning a spin was under 1.2 eV. Where a low-lying state had two or more unpaired electrons on separate atoms, one start with those opposed was tried as well. The values of HSE06+D3(BJ), rev-vdW-DF2, RPBE+D3(0) are single points at those structures, from r²SCAN+rVV10's lowest spin state and any of another total within 0.4 eV, and not their own minima or saddles. D3 is added by the library dftd3, with no three-body term. The periodic cell is neutral, with one guest, and the sheet free-standing, with no substrate or field. Spin is collinear, with no spin–orbit coupling. Energies are static, with no zero-point or thermal terms, except where they say so.", "search": "The learned potential PET-MAD-S 1.6 proposed the structures: it dropped the atom on up to ten spots of each face (or of one, where they're alike) and put it at 16 random places in the sheet, all within 2.3 Å of the cell's middle, and relaxed 2 ways through, of which 1 had its minima relaxed in DFT. The minima and tops given here were then relaxed in r²SCAN+rVV10, with every atom free and the cell fixed, by our own optimiser. A hop's images were roughly relaxed across it, each with a spring to its proposed place, and its saddle was then converged with no spring. A saddle's order was tested only in the guest's own vibrations. The atom was also dropped on any of the usual sites that those lacked in r²SCAN+rVV10 itself, and straight over the potential's best landing if that lay within the sheet and no other drop had reached it. The potential disfavours an unbonded atom, so DFT also tried it in the widest straight channel, which promised no lower way. The path is the lowest over all those hops, which may be joined through copies by symmetry. Hops that looked far lower than the highest weren't climbed. No path was tried on which the atom stays behind in place of one of the sheet's, or carries one away, so a lower route may exist.", "lab_check": "This kind missed its only measured barrier: r²SCAN+rVV10 gives 4.2 eV for H through flat graphene, four times the 1.0 eV that one lab infers for it (Sun et al., arXiv:1912.09220), perhaps of another process. H's binding to graphene is within 3% of a value inferred from its lifetime on graphite, and Si's bond in graphene's vacancy within 4% of its imaged length. Six of seven observed sites or moments are right. The exception is H on h-BN, which is seen on B in a thin film, and here rests unbonded. Nothing is checked for the chalcogenides, or for a barrier at a defect.", "known_errors": "The search can miss a lower path or minimum. Two random cases that were searched again, harder and from another seed, gave the same within 1 meV, which is too few to say how often. The cell's size is still untested for atoms. The other functionals are at the main one's lattice constant, so part of their spread is strain. In graphene and h-BN, RPBE gains about 0.8 eV for each Å by which the sheet's bonds lengthen in all, which can be most of a low barrier, and rev-vdW-DF2 a third of that. ", "definitions": "A minimum counts if the guest has pulled none of the sheet's atoms from its place, or else only where no other was found. A landing is the lowest such one that an atom dropped from that side relaxed into, which can lie within the sheet, or any lower one on the paths at over 0.5 Å from the middle on that side, if the way from there has the same top. A barrier is the path's top over that landing, so it leaves out the energy to get away again afterwards. The binding energy is the free atom's and the empty sheet's, less that of the deepest minimum that counts, which needn't lie on the path. A height is over the sheet's middle plane, as that lies about the atom. ", "empty_sheet": {"cell": "B36N36", "lattice_constant_A": 2.498, "faces_are_alike": true, "widest_straight_channel_radius_to_the_nuclei_A": 1.44, "buckling_A": 0.01, "cell_moment_muB": 0, "gap_between_the_cells_levels_at_Γ_eV": {"r²SCAN+rVV10": 5.18, "HSE06+D3(BJ)": 5.65}}, "free_atom_moment_muB": {"r²SCAN+rVV10": 1.0, "HSE06+D3(BJ)": 1.0, "rev-vdW-DF2": 1.0, "RPBE+D3(0)": 1.0}, "outcome": "In r²SCAN+rVV10 the top lies 2.9 eV over the free atom, so a landed atom leaves the sheet more easily than it passes, unless leaving has as high a barrier, which wasn't calculated.", "energies": {"barrier_from_above_eV": {"r²SCAN+rVV10": 2.98, "HSE06+D3(BJ)": 3.21, "rev-vdW-DF2": 2.89, "RPBE+D3(0)": 2.82}, "binding_energy_eV": {"r²SCAN+rVV10": 0.07, "HSE06+D3(BJ)": 0.03, "rev-vdW-DF2": 0.07, "RPBE+D3(0)": 0.05}, "top_over_the_free_atom_eV": {"r²SCAN+rVV10": 2.91, "HSE06+D3(BJ)": 3.18, "rev-vdW-DF2": 2.82, "RPBE+D3(0)": 2.78}, "deepest_minimum_over_half_a_molecule_of_H₂_eV": {"r²SCAN+rVV10": 2.26, "HSE06+D3(BJ)": 2.23, "rev-vdW-DF2": 2.35, "RPBE+D3(0)": 2.23}, "top_over_half_a_molecule_of_H₂_eV": {"r²SCAN+rVV10": 5.24, "HSE06+D3(BJ)": 5.44, "rev-vdW-DF2": 5.24, "RPBE+D3(0)": 5.06}}, "agreement": {"barrier_from_above": "The 4 functionals span 0.39 eV (13% of r²SCAN+rVV10's value), and agree on the sign.", "binding_energy": "The 4 functionals span 0.040 eV (57% of r²SCAN+rVV10's value), and agree on the sign.", "top_over_the_free_atom": "The 4 functionals span 0.40 eV (14% of r²SCAN+rVV10's value), and agree on the sign."}, "the_guest's_vibrations_per_cm": {"about": "Harmonic, and negative where imaginary. The sheet is held still, so the top's lowest, which is taken as the one along the path, can be real. Those under about 100, or 200 for H, are within the noise.", "at_the_landing_from_above": [-203, -119, 171], "at_the_top": [-549, 1018, 3057]}, "what_zero_point_energy_would_add_to_the_barrier_eV": 0.22, "rates": {"about": "Passages a second of an atom at the upper landing, by harmonic transition-state theory with no tunnelling: the prefactor times exp(−barrier/kT). The prefactor has only the guest's own vibrations and zero-point energy, with the sheet held still and soft or imaginary modes taken as at least 50 cm⁻¹, so it's rough, by a factor of ten or more. It leaves out getting away on the far side, and the atom's leaving, pairing or etching the sheet by easier ways.", "at_25_C": {"log10_of_the_prefactor_per_s": 8.2, "log10_of_the_rate_per_s": {"r²SCAN+rVV10": -42.1, "HSE06+D3(BJ)": -46.0, "rev-vdW-DF2": -40.6, "RPBE+D3(0)": -39.4}, "spread_in_decades": 6.6}, "at_400_C": {"log10_of_the_prefactor_per_s": 9.9, "log10_of_the_rate_per_s": {"r²SCAN+rVV10": -12.4, "HSE06+D3(BJ)": -14.1, "rev-vdW-DF2": -11.7, "RPBE+D3(0)": -11.2}, "spread_in_decades": 2.9}}, "landing_from_above": {"height_A": 2.62, "nearest_neighbours_A": {"N": [2.99, 3.0, 3.0], "B": [2.99, 2.99, 3.0]}, "moment_in_the_guest's_paw_sphere_muB": 0.38, "guest_bader_charge_e": 0.0, "largest_move_of_a_sheet_atom_A": 0.01, "cell_moment_muB": {"r²SCAN+rVV10": 1.0, "HSE06+D3(BJ)": 1.0, "rev-vdW-DF2": 1.0, "RPBE+D3(0)": 1.0}, "gap_between_the_cells_levels_at_Γ_eV": {"r²SCAN+rVV10": 3.21, "HSE06+D3(BJ)": 5.08}}, "top_of_the_path": {"height_A": -0.15, "nearest_neighbours_A": {"N": [1.03], "B": [1.41]}, "moment_in_the_guest's_paw_sphere_muB": 0.02, "guest_bader_charge_e": 0.25, "largest_move_of_a_sheet_atom_A": 1.04, "sheet_bonds_opened": ["B–N from 1.44 to 2.41 Å"], "cell_moment_muB": {"r²SCAN+rVV10": 1.0, "HSE06+D3(BJ)": 1.0, "rev-vdW-DF2": 1.0, "RPBE+D3(0)": 1.0}, "gap_between_the_cells_levels_at_Γ_eV": {"r²SCAN+rVV10": 2.7, "HSE06+D3(BJ)": 3.26}, "energy_of_deforming_the_sheet_alone_eV": 5.55}, "held_in_the_widest_channel": {"about": "In r²SCAN+rVV10 on the quicker settings, with the atom held at the height at which that is narrowest, and all else roughly relaxed on a spring. It needn't be a minimum or a saddle.", "over_the_free_atom_eV": 4.35}, "path": {"about": "From above to below, in r²SCAN+rVV10 on the quicker settings. Energies count from the landing from above, and the images' include the smearing's entropy. Images are only roughly relaxed, on springs, and can lie a few per cent over a saddle. Of two humps in a hop that mirror each other only one was climbed.", "steps": [{"minimum_eV": 0.0, "height_A": 2.62, "nearest_neighbours_A": {"N": [2.99, 3.0, 3.0], "B": [2.99, 2.99, 3.0]}}, {"hop": "climbed", "top_eV": "at one of its ends", "images_height_A": [2.62, 2.4, 2.17, 1.92, 1.43], "images_eV": [0.0, 0.01, 0.05, 0.18, 0.93], "images_cell_moment_muB": [1.0, 1.0, 1.0, 1.0, 1.0]}, {"minimum_eV": 0.93, "height_A": 1.43, "nearest_neighbours_A": {"N": [1.13]}}, {"hop": "climbed", "top_eV": 2.97, "images_height_A": [1.43, 1.35, 1.39, 0.98, 0.75, 0.42, -0.15, -0.53, -0.76, -1.05, -1.42, -1.63, -1.43], "images_eV": [0.93, 1.07, 0.78, 1.46, 2.02, 2.46, 2.97, 2.74, 2.31, 1.23, 0.56, 0.44, 0.93], "images_cell_moment_muB": [1.0, 1.0, 1.0, 1.0, 1.0, 1.0, 1.0, 1.0, 1.0, 1.0, 1.0, 1.0, 1.0], "its_dips_relaxed": [{"minimum_eV": 0.0, "height_A": 2.65, "nearest_neighbours_A": {"N": [2.73], "B": [2.8]}}, {"minimum_eV": 0.0, "height_A": -2.69, "nearest_neighbours_A": {"N": [2.75], "B": [2.92, 3.02]}}]}, {"minimum_eV": 0.93, "height_A": -1.43, "nearest_neighbours_A": {"N": [1.13]}}, {"hop": "a copy of another by symmetry", "top_eV": "at one of its ends", "images_height_A": [-1.43, -1.92, -2.17, -2.4, -2.62], "images_eV": [0.93, 0.18, 0.05, 0.01, 0.0], "images_cell_moment_muB": [1.0, 1.0, 1.0, 1.0, 1.0]}, {"minimum_eV": 0.0, "height_A": -2.62, "nearest_neighbours_A": {"N": [2.99, 3.0, 3.0], "B": [2.99, 2.99, 3.0]}}]}, "structures": {"about": "Cartesian positions in Å, from r²SCAN+rVV10, of the guest and then of 24 of the sheet's atoms about its way.", "cell": [[14.99, 0.0, 0.0], [-7.495, 12.982, 0.0], [0.0, 0.0, 14.0]], "empty": ["B 0.00 1.44 0.00", "N 1.25 0.72 0.00", "B -1.25 3.61 0.00", "N 0.00 2.88 0.00", "B 2.50 -2.88 0.00", "B 1.25 -0.72 0.00", "N 2.50 -1.44 0.00", "B 2.50 1.44 0.00", "N 3.75 0.72 0.00", "B 1.25 3.61 0.00", "N 2.50 2.88 0.00", "B 3.75 -0.72 0.00", "N -3.75 0.72 0.00", "B -2.50 -2.88 0.00", "N -1.25 -3.61 0.00", "B -3.75 -0.72 0.00", "N -2.50 -1.44 0.00", "B -2.50 1.44 0.00", "N -1.25 0.72 0.00", "N -2.50 2.88 0.00", "B 0.00 -2.88 0.00", "N 1.25 -3.61 0.00", "B -1.25 -0.72 0.00", "N 0.00 -1.44 0.00"], "landing_from_above": ["H -0.01 0.00 2.61", "B 0.00 1.44 0.00", "N 1.25 0.72 -0.01", "B -1.25 3.61 0.00", "N 0.00 2.88 0.00", "B 2.50 -2.88 0.00", "B 1.25 -0.72 0.00", "N 2.50 -1.44 0.00", "B 2.50 1.44 0.00", "N 3.75 0.72 0.00", "B 1.25 3.61 0.00", "N 2.50 2.88 0.00", "B 3.75 -0.72 0.00", "N -3.75 0.72 0.00", "B -2.50 -2.88 0.00", "N -1.25 -3.61 -0.01", "B -3.75 -0.72 0.00", "N -2.50 -1.44 -0.01", "B -2.50 1.44 -0.01", "N -1.25 0.72 -0.01", "N -2.50 2.88 0.00", "B 0.00 -2.89 -0.01", "N 1.25 -3.61 0.00", "B -1.25 -0.72 -0.01", "N 0.00 -1.44 -0.01"], "top_of_the_path": ["H -1.25 0.19 -0.27", "B 0.01 1.51 0.31", "N 1.20 0.72 -0.05", "B -1.25 3.64 0.44", "N 0.02 2.94 0.43", "B 2.49 -2.88 -0.15", "B 1.22 -0.72 -0.31", "N 2.48 -1.44 -0.20", "B 2.47 1.44 0.00", "N 3.73 0.73 -0.08", "B 1.26 3.64 0.28", "N 2.49 2.88 0.14", "B 3.73 -0.72 -0.12", "N -3.70 0.72 -0.05", "B -2.52 -2.95 -0.38", "N -1.25 -3.65 -0.34", "B -3.71 -0.72 -0.31", "N -2.53 -1.53 -0.63", "B -2.51 1.51 0.31", "N -1.25 0.89 0.49", "N -2.52 2.94 0.43", "B 0.02 -2.95 -0.38", "N 1.26 -3.63 -0.17", "B -1.25 -1.02 -0.99", "N 0.03 -1.53 -0.63"]}, "run_times": ["r²SCAN+rVV10 relaxations of the perfect sheet's unit in VASP, at eight lattice constants (2 atoms): 412 s on 8 vCPUs (AMD EPYC).", "r²SCAN+rVV10 relaxation in VASP, with any trials of other spin states, 8 runs (72 to 73 atoms): 240 to 3,375 s each on 16 vCPUs (AMD EPYC, Intel Xeon).", "a search for resting places and paths, by the learned potential PET-MAD-S 1.6 (73 atoms): 258 s on 8 vCPUs (AMD EPYC).", "r²SCAN+rVV10 relaxation of one image across its path, in VASP, 26 runs (73 atoms): 644 to 7,331 s each on 16 vCPUs (AMD EPYC, Intel Xeon).", "r²SCAN+rVV10 search for a saddle in VASP, with the guest's vibrations and any trials of other spin states there, 2 runs (73 atoms): 1,755 to 3,959 s each on 16 vCPUs (AMD EPYC).", "single points in VASP, with any trials of other spin states, by r²SCAN+rVV10, rev-vdW-DF2, RPBE+D3(0), 3 runs (72 to 73 atoms): 446 to 1,295 s each on 16 vCPUs (AMD EPYC).", "single points in VASP, with any trials of other spin states, by r²SCAN+rVV10, HSE06+D3(BJ), 3 runs (72 to 73 atoms): 540 to 751 s each on 32 vCPUs (AMD EPYC, Intel Xeon).", "single points in VASP, with any trials of other spin states, by r²SCAN+rVV10 (72 atoms): 266 s on 16 vCPUs (AMD EPYC).", "the guest's vibrations by finite differences, in r²SCAN+rVV10, in VASP (73 atoms): 874 s on 16 vCPUs (AMD EPYC).", "single points in VASP, with any trials of other spin states, by r²SCAN+rVV10, rev-vdW-DF2, RPBE+D3(0), 2 runs (1 to 2 atoms): 171 to 366 s each on 8 vCPUs (AMD EPYC).", "single points in VASP, with any trials of other spin states, by r²SCAN+rVV10, HSE06+D3(BJ), 2 runs (1 to 2 atoms): 130 to 234 s each on 8 vCPUs (AMD EPYC).", "single points in VASP, with any trials of other spin states, by r²SCAN+rVV10 (1 atoms): 94 s on 8 vCPUs (AMD EPYC).", "r²SCAN+rVV10 relaxation in VASP, with any trials of other spin states (2 atoms): 126 s on 8 vCPUs (AMD EPYC)."]}